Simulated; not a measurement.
{"formula": "BiFe2I8", "space_group": "Cm", "property": "magnetic ordering temperature, exchange couplings and magnons", "method": {"name": "r²SCAN+U+rVV10 (U = 2.5 eV on Fe) fit to collinear orders' energies, with a classical Monte Carlo", "program": "The DFT code and UppASD 6.0.2", "known_error": "On oxides and fluorides with a U it was mostly too low, and came within a quarter of the measured ordering temperature for 7 of 9 in our first test but only 1 of 11 in a second, where it gave 0.1 to 2 times the measured one, and it was far too high for a ferromagnetic iodide."}, "notes": ["The couplings are from the energies of collinear orders, with the relaxed crystal held. 19 runs were made, in cells of up to 44 atoms. The k-meshes have 6 to 12 points.", "The magnons are from linear spin-wave theory without anisotropy.", "The Curie–Weiss temperature is much rougher than an ordering temperature, and can have the wrong sign where couplings compete.", "A coupling's neighbours are the number of such pairs that an atom of its first site has, on average.", "With a U the couplings and magnons may still be too strong. Classical spins order too low, which can hide that in the temperature.", "An element's sites are numbered as they come in the structure.", "The values leave out spin–orbit coupling.", "The remaining notes are on the crystal's structure and ground state.", "In our tests on five chlorides and bromides, the gap in r²SCAN with a U was up to 1.5 eV too narrow.", "With spin–orbit coupling a gap in r²SCAN+U+rVV10 is usually too narrow, so it needn't be nearer the real one than the gap without.", "r²SCAN+U+rVV10 can choose the wrong magnetic order, or give one to a crystal that really has none.", "With a U, an order of the d orbitals can distort a crystal far more than it really does."], "caution": "The crystal's structure or ground state is in some doubt; see the notes after the results.", "structure": {"cell": {"a": 14.969, "b": 8.525, "c": 7.004, "beta": 92.92}, "sites": [["Bi", "2a", 0, 0, 0], ["Fe", "2a", 0.1764, 0, 0.6259], ["Fe", "2a", 0.8183, 0, 0.3905], ["I", "2a", 0.1728, 0, 0.2441], ["I", "2a", 0.3384, 0, 0.7568], ["I", "2a", 0.6579, 0, 0.2688], ["I", "2a", 0.8129, 0, 0.7578], ["I", "4b", 0.0783, 0.2448, 0.7507], ["I", "4b", 0.4045, 0.2578, 0.269]], "relaxed_in": "r²SCAN+U+rVV10 (U = 2.5 eV on Fe)", "starting_structure": "a calculated one from the Alexandria database"}, "values": {"neel_temperature_K": 23, "mean_field_temperature_K": 37, "curie_weiss_temperature_K": -52, "model_keeps_the_order": true, "magnon_bandwidth_meV": 5.3, "fastest_magnon_speed_km_per_s": 2.6, "slowest_magnon_speed_km_per_s": 1.5, "mean_spins_with_what_they_induce_μB": {"Fe1": 4.0, "Fe2": 5.0}, "chief_couplings": [{"pair": "Fe1–Fe2", "distance_Å": 5.07, "neighbours": 2, "spins": "opposed", "J_meV": -0.68}, {"pair": "Fe1–Fe2", "distance_Å": 5.53, "neighbours": 1, "spins": "parallel", "J_meV": -0.67}, {"pair": "Fe1–Fe2", "distance_Å": 7.08, "neighbours": 2, "spins": "opposed", "J_meV": -2.93}, {"pair": "Fe1–Fe2", "distance_Å": 7.77, "neighbours": 1, "spins": "parallel", "J_meV": -0.6}, {"pair": "Fe2–Fe2", "distance_Å": 7.0, "neighbours": 2, "spins": "parallel", "J_meV": 0.52}, {"pair": "Fe2–Fe2", "distance_Å": 8.52, "neighbours": 2, "spins": "parallel", "J_meV": -1.15}, {"pair": "Fe2–Fe2", "distance_Å": 8.61, "neighbours": 4, "spins": "opposed", "J_meV": -1.62}, {"pair": "Fe1–Fe1", "distance_Å": 8.61, "neighbours": 4, "spins": "opposed", "J_meV": -0.36}]}, "ground_state": {"method": "r²SCAN+U+rVV10", "program": "dft", "energy_above_hull_meV_per_atom": 84, "magnetic_order": "antiferromagnetic"}, "notes_on_the_results": {"notes": ["They are fitted to E = −Σ J e·e over pairs of unit vectors, so a positive J favours parallel spins. There are 10 couplings, out to 8.6 Å, which take in those of longer bonds. Of the couplings, 2 are too small to tell from none, and taken as none. The fit misses the energies by 0.08 meV per spin, where those energies span 11 meV per spin.", "All of one atom's couplings add up to: Fe1 +7.38, Fe2 +11.2 meV. In such a sum each counts as positive where it favours this order. In the model, parallel spins lie 11 meV per spin above this order, with the structure held.", "In the model this order is stable against every small turn, so no spiral, canting or other order lies lower.", "With the same couplings, quantum spins that all had one S would have mean-field and Curie–Weiss temperatures (S + 1)/S times as large as these classical ones. But the model's moments differ in size, and if the real spins do too, no such factor holds.", "The remaining notes are on the crystal's structure and ground state.", "The crystal's relaxation began in space group C2/m with 11 atoms in the primitive cell, and didn't keep that symmetry.", "The ground state's band edges weren't searched for again with spin–orbit coupling, so its gap with that may be too wide."]}, "run_times": {"this_property": ["r²SCAN+U+rVV10 single point, 19 runs (spin-polarised): from 19 s (22 atoms, 12 k-points) to 6.4 min (44 atoms, 8 k-points) on 16 vCPUs, summing to 30 min.", "UppASD, classical Heisenberg Monte Carlo temperature scan with the model's ground state and spin waves (4 spins and 24 couplings per cell, supercells of some thousands of spins): 24 s on 16 vCPUs (AMD EPYC).", "Together these used 8.0 vCPU-hours."]}}